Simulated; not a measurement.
{"formula": "Mg5Pd4Sn", "space_group": "P4/mmm", "property": "orbital make-up of the electronic states", "method": {"name": "r²SCAN, with Löwdin's projections of the states", "program": "our DFT code", "known_error": "In our tests on 61 crystals, our DFT code and VASP agreed within 0.05 eV on a centre and 1 point on a share nine times in ten, but another choice of orbitals often changes a share by 10 to 60% of itself, and typically moves a centre by 0.1 eV, or by 0.3 for an early metal's d and 0.7 for a metal's p."}, "notes": ["Our DFT code projects the states on free atoms' orbitals, made orthogonal by Löwdin's method, and our own script averages over energy, so counts and shares are approximate.", "A shell's centre is the mean energy of the middle 80% of its filled states, over all its element's atoms, and its marks are the means around their 10% and 90% points. Its count includes its share of the bonds, so a formally empty shell has one too.", "Energies are from the Fermi level, and states are counted down to −12 eV, or −17 for Sn 5s and Sn 5p. A shell may have gaps between its marks, so its centre is a mean and needn't be a level. Weight in a distant band can pull a mark far out, and the centre too.", "Densities of states are of both spins, and are converged to about 5%, except beside narrow peaks and in dips. Those at the Fermi level are averaged over about 0.1 eV, so beside a steep edge they take in its tail.", "These states are calculated without spin–orbit coupling, which would split Sn 5p."], "caution": "Some of these results are doubtful; see the notes after them.", "structure": {"cell": {"a": 3.127, "c": 17.622}, "sites": [["Mg", "1a", 0, 0, 0], ["Mg", "2g", 0, 0, 0.1819], ["Mg", "2g", 0, 0, 0.3646], ["Pd", "2h", 0.5, 0.5, 0.0902], ["Pd", "2h", 0.5, 0.5, 0.2739], ["Sn", "1d", 0.5, 0.5, 0.5]], "relaxed_in": "r²SCAN", "starting_structure": "a calculated one from the Alexandria database"}, "values": {"filled_shells": {"Pd 4d": {"electrons_per_atom": 9.7, "centre_eV": -3.32, "lower_mark_eV": -4.5, "upper_mark_eV": -2.2}, "Sn 5s": {"electrons_per_atom": 1.7, "centre_eV": -7.08, "lower_mark_eV": -10.0, "upper_mark_eV": -2.3}, "Sn 5p": {"electrons_per_atom": 3.2, "centre_eV": -3.07, "lower_mark_eV": -7.2, "upper_mark_eV": -0.7}}, "states_at_the_fermi_level_per_eV_per_atom": 0.33, "mean_states_per_eV_per_atom_in_ranges_from_the_fermi_level": {"−1.5 to 0 eV": 0.28, "−0.3 to 0 eV": 0.34, "0 to 0.3 eV": 0.32, "0 to 1.5 eV": 0.32}, "shares_at_the_fermi_level_percent": {"Pd 4d": 21, "Sn 5p": 12, "Sn 5s": 3, "the rest": 65}, "states_at_the_fermi_level_per_eV_per_atom_of_its_element": {"Pd 4d": 0.17, "Sn 5s": 0.085, "Sn 5p": 0.41}}, "ground_state": {"method": "r²SCAN", "program": "our DFT code", "energy_above_hull_meV_per_atom": 23, "magnetic_order": "none"}, "notes_on_the_results": {"notes": ["Within 1.5 eV of the Fermi level the density of states, per eV and atom and averaged over about 0.1 eV, is highest (0.35) at +1.25 eV. Within 1.5 eV of the Fermi level it is lowest (0.23) at −0.40 eV.", "The rest of the states lies in shells that aren't named, such as most elements' outer s, or in no orbital, as between the atoms. At the Fermi level it is so large that the named shells are a poor description. Most metals' empty p shells aren't projected on, so their neighbours' counts and shares take in part of that weight."]}, "run_times": {"this_property": ["Our DFT code, r²SCAN single point with density of states (10 atoms, 363 k-points, 1,764-point k-mesh for the density of states): 14 s on 16 vCPUs (AMD EPYC)."]}}